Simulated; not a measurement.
{"formula": "ScRuAl", "space_group": "Imma", "property": "Mössbauer parameters", "of": {"nucleus": "99Ru"}, "method": {"name": "r²SCAN", "program": "dft", "known_error": "In our tests its isomer shifts missed 11 measured ones by 0.06 mm/s on average, of a range of 1.9."}, "notes": ["The parameters are for atoms at rest. Velocities are for the γ ray of 89.4 keV. The coupling is eQVzz, for the excited level's tabulated quadrupole moment Q of +231 mb (Stone, IAEA, INDC(NDS)-0833, 2021).", "The hyperfine field rests on the calculated magnetic order, leaves out its orbital and dipolar parts, which can be as large, and isn't given as a value. In our tests on two oxides, with parallel spins, it was 0.9 and 2.9 times the measured one.", "The isomer shift is against Ru metal, from the density at the nucleus by a straight line that is fitted to the measured shifts of 11 sites. Four of those are complex ions, which we calculated in salts of our own choice. We haven't compared this nucleus's calculated couplings with measured ones.", "The gradients are those of the magnetic state, whose order, uneven filling of the orbitals or slight distortion can give a site a gradient or an asymmetry that the structure's symmetry forbids."], "caution": "The crystal's structure or ground state is in some doubt; see the notes after the results.", "values": {"sites": {"Ru": {"isomer_shift_mm_per_s": -0.14, "quadrupole_coupling_mm_per_s": -1.07, "Vzz_1e21_V_per_m2": -13.8, "asymmetry": 0.36, "Vzz_axis": "at 46° to its shortest bond (to Al)", "contact_hyperfine_field_T": null}}}, "structure": {"cell": {"a": 5.321, "b": 5.544, "c": 6.761}, "sites": [["Sc", "4e", 0, 0.25, 0.6454], ["Ru", "4a", 0, 0, 0], ["Al", "4c", 0.25, 0.25, 0.25]], "relaxed_in": "r²SCAN", "starting_structure": "a calculated one from the Alexandria database"}, "ground_state": {"method": "r²SCAN", "program": "dft", "energy_above_hull_meV_per_atom": 42, "magnetic_order": "antiferromagnetic", "kind_of_order_is_decided_in_this_method": false}, "notes_on_the_results": {"notes": ["At Ru the calculation gives a contact hyperfine field of size 6.1 T.", "By Löwdin's projections, Ru's d orbitals hold 7.57 electrons, and dxy + dx²−y² − (dxz + dyz)/2 − dz² is +0.06, with z along the axis of Vzz. These counts move charge from anions to cations, so they compare only between sites with like neighbours, and to about 0.03 electron. A positive imbalance makes Vzz more positive, but uneven p orbitals, which aren't counted, often outweigh it.", "The remaining notes are on the crystal's structure and ground state.", "Another structure of this formula, one from OQMD in space group I4mm, lies 39 meV per atom below the crystal.", "The magnetic order is undecided, since the lowest states are too close to rank with confidence. DFT often gives a metal weak moments that the real one lacks, so this one's may not be real."]}, "run_times": {"this_property": ["r²SCAN single point with electric field gradients, 2 runs (12 atoms, spin-polarised): 68 s (480 k-points) and 69 s (972 k-points) on 16 vCPUs (Intel Xeon).", "r²SCAN single point (12 atoms, 504 k-points, spin-polarised): 22 s on 16 vCPUs (AMD EPYC).", "Together these used 42 vCPU-minutes."]}}